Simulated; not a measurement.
{"film": "amorphous InGaZnO₄ of low density (5.53 g/cm³)", "defect": "one N in place of an O", "series": "N atoms in place of O in amorphous InGaZnO₄ of low density (5.53 g/cm³), from site to site", "method": "Plane-wave PAW DFT in our DFT code, at the one k-point (¼, ¼, ¼) and at the film's own fixed lattice. r²SCAN found the structures, with the middle of a smooth cutoff at 330 eV in the searches and then at 540 eV. HSE06, DD-PBE0 and HISS are single points at those structures, at 510 eV. DD-PBE0 has 1/ε∞ = 0.292 of exact exchange, by the film's calculated ε∞, and HISS is a double range-separated hybrid. An even number of electrons was relaxed without spin, and then tested for a lower magnetic state in r²SCAN, but not in the hybrids. \"HSE06, relaxed\" is no single point, but has each structure converged again in HSE06. At each charge DFT relaxed starting structures about the site. Where a first round of those gave a form of the wanted sort, with an even number of electrons, a learned potential proposed more. The lowest form of that sort was taken, which needn't be the lowest in the cell. Where hops were searched, it then settled, step by step, into any lower minimum that it reaches with its charge kept, either over less than 0.2 eV or, if that minimum is no hop away, by a way no higher than its lowest hop. The film wasn't annealed about it. At −1 it's the ion N³⁻ at the chosen O's site, or within 2.5 Å of it. At 0 that N has one hole, and at +1 it's bonded to a neighbouring O, wherever the two then lie. A lone N with two holes, or one that is bonded to several O, wasn't searched. A single hole counts as trapped if two atoms have at least 0.45 of its spin in r²SCAN, by Hirshfeld's moments. r²SCAN tends to spread a hole, and to distort the film too little about it. It may find none where a hybrid would, and the hybrids' single points may bind one too weakly. That, or a missed form, would make the correlation energy U too low. A formation energy has the Fermi level at the same method's conduction edge, counts N from ½N₂ and O from ½O₂ at rest, and has Kumagai and Oba's correction for a charge's images. A level (q/q′) is the Fermi level at which those charges' lowest forms tie. Unless they say otherwise, levels are counted from the same method's conduction edge in the perfect cell, with its atoms at rest, so a positive one is in the band. The valence edge is that cell's highest filled level, and a level under it means that the holes would rather be in the band. Two charges' forms may lie at different places, and what is calculated from both then includes the energy of that move. The edges are from a 2×2×2 mesh through Γ. Electrons that spread over more than a quarter of the atoms are the band's, and give no value. Atoms' charges and spins, lengths and harmonic wavenumbers are r²SCAN's, the last with all but the defect's own atoms held. A free energy adds the ideal gases, those atoms' modes and an O₂'s spin states, less the chosen O's three modes for each O of the film that those atoms include or replace, and no other change in the film's vibrations or edges. To see whether the glass itself had relaxed, each of r²SCAN's forms was undone and relaxed, which can miss a gain. A form one hop away wasn't, and may include one. It's the end of a hop that was recorded, and others may end lower. In, Ga and Zn count as bonded to O, F or N within 2.65, 2.35 and 2.5 Å, and to Cl within 0.35 more. Two anions are bonded within 2.1 Å, or 2.3 with Cl. A metal's count of O leaves out an added O₂. Its bond to O is broken or made if it passes that length by 0.15 Å on both sides. Coordinates are in Å from the middle of the defect's anions, or from the O that has most of a lone hole, as are a form's distances to the chosen site and to other forms. The film's change leaves out any atom that is added or taken out, with its bonds.", "film's_making": "The film is modelled by 8 cubic, periodic and stoichiometric cells of 168 atoms, with no surface and no hydrogen of their own. A learned potential cooled each from a melt, at 10 K/ps from 1,900 to 700 K, in a swollen box that it then released, which left it less dense, with wider voids. r²SCAN relaxed the cells to zero pressure, though a cube keeps a shear stress of about 1 GPa, and aged them: it put a vacancy (neutral, and +2) or a proton at each O, or a hydride beside each metal atom, relaxed, undid that and relaxed again, and kept any form that was over 0.04 eV lower with no O–O or metal–metal bond. A wider search can still find lower ones. A sputtered or ALD film isn't made so, and its structure may differ.", "known_errors": "At 30 sites of ten such defects in three compositions, r²SCAN's search was repeated with up to twice the starts and other random shakes. Of their 55 forms, 51 kept their energy within 0.05 eV. The other four differed by 0.3 to 0.5 eV (20 to 35% of r²SCAN's mean gap), two each way, so a search can miss a lower form. In cells four times as large, relaxed again in r²SCAN at the lower cutoff and with no new search, 55 formation energies moved by 0.13 eV, and 39 levels by 0.12 (root mean squares; both about 9% of that gap). Those of charged added O, of two holes and of two trapped electrons moved by up to 0.5. At the same structures, 16 r²SCAN levels differed in VASP by 0.04 eV, and 47 formation energies by 0.08 (root mean squares; 3 and 6% of that gap). From each method's conduction edge, 27 two-electron levels of added O, and of N, F or Cl in an O's place, lay on average 0.60 eV higher in r²SCAN than in the RPA with G₀W₀'s edge, and 0.42 higher in HSE06 (20 and 14% of G₀W₀'s gap). DD-PBE0's and HISS's differed from the RPA's by 2 and 4% of it (root mean squares).", "lab_check": "No energy or level of this defect in an amorphous film was compared with a measurement, so those and their trends with composition are unchecked. In crystals, the enthalpies of making Zn₃N₂, GaN and InN from their metals' oxides and N₂, with O₂ given off, were compared with measured ones, at 298 K and with r²SCAN's harmonic modes. HSE06's were 8% too low (0.39 eV for each N; a root mean square), which misses our bar of 0.2 eV, DD-PBE0's 8%, r²SCAN's 6% and HISS's 3%. HSE06's changes between metals were off by 22% of the measured changes, within our bar of 50%. In crystalline ZnO, the (0/−1) level's depth under the conduction edge was compared with a measured optical threshold. HSE06's was 45% too shallow (0.95 eV), which misses our bar of 0.3 eV, r²SCAN's 72%, DD-PBE0's 30% and HISS's 27%, though a threshold can overstate a level's depth. There HSE06 puts most of the neutral form's hole on N, as is observed. The level's change between oxides is unchecked. HSE06's gap of amorphous InGaZnO₄ is 21% under measured ones, and DD-PBE0's and HISS's are 8 to 9% over.", "cell": {"atoms": "In24 Ga24 Zn24 O96", "side_Å": 12.94, "film's_density_g/cm³": 5.53}, "site": "cell 2, site 116 (In2GaZn), an O that was chosen at random, apart from its cell's others", "that_O_in_the_perfect_film": {"its_metals_(and_how_many_O_each_has)": "Zn at 1.82 Å (3 O), Ga at 1.90 Å (4 O), In at 2.21 Å (6 O), In at 2.49 Å (6 O)", "Bader_charge_e": -1.29, "electron's_potential_energy_over_the_mean_at_O_eV": -0.52, "atoms_within_3.5_Å_of_it_xyz": "O 0.00 0.00 0.00; Zn -1.14 -1.30 -0.58; Ga 0.20 0.39 1.85; In 0.90 1.86 -0.78; In 2.08 -1.35 0.20; O 0.69 2.14 1.51; O 1.63 -0.73 2.13; O 2.72 0.64 -0.50; O -1.63 -2.36 1.12; O 2.09 -1.50 -1.89; O -1.13 0.12 3.07; O 0.24 1.56 -2.89; O 0.99 -3.21 0.34"}, "cell's_gap_eV": {"r²SCAN": 1.25, "HSE06": 2.41, "DD-PBE0": 3.51, "HISS": 3.3, "HSE06, relaxed": 2.49}, "calculated_static_permittivity_in_the_correction": 11.0, "charges": [{"charge": "+1", "starting_structures": "33", "it_is": "N bonded to an O", "bonds": ["O–N at 1.560 Å"], "its_anions": [{"atom": "O", "its_metals_(and_how_many_O_each_has)": "Zn at 2.04 Å (5 O), Ga at 2.11 Å (5 O), In at 2.42 Å (5 O)", "Bader_charge_e": -0.91}, {"atom": "N", "its_metals_(and_how_many_O_each_has)": "Ga at 1.93 Å (3 O), Zn at 1.99 Å (2 O), In at 2.56 Å (5 O)", "Bader_charge_e": -0.91}], "from_the_chosen_site_Å": 1.73, "film's_change": {"furthest_move": "Zn by 1.46 Å", "move_over_0.5_Å": "1 Zn, 3 O and 1 Ga", "bonds_broken": "1 Ga–O and 2 Zn–O", "bonds_made": "1 Ga–O and 2 Zn–O"}, "atoms_within_3.5_Å_xyz": "O -0.39 -0.59 0.34; N 0.39 0.59 -0.34; Ga 1.03 1.52 1.22; Zn -0.71 1.09 -1.92; Zn -1.74 0.18 1.66; Ga 0.55 -2.37 0.98; O -1.21 -0.73 -2.42; O 1.88 -2.06 -0.34; In 2.83 -0.17 -0.42; In -2.13 -1.76 -0.86; O -0.18 1.40 2.58; O 2.57 0.52 1.52; O 1.05 -1.91 2.70; O -1.20 -3.24 0.40; O -3.34 -0.79 0.59", "its_own_atoms'_wavenumbers_cm⁻¹": [700, 659, 445, 356, 328, 289], "highest_filled_Kohn–Sham_level,_where_it's_over_the_valence_edge_and_lies_at_the_defect,_from_the_conduction_edge_eV": {"HSE06": -2.19, "DD-PBE0": -3.27, "HISS": -3.06, "HSE06, relaxed": -2.11}, "formation_energy_eV": {"r²SCAN": 6.18, "HSE06": 6.47, "DD-PBE0": 7.09, "HISS": 7.46, "HSE06, relaxed": 6.49}, "of_which_the_images'_correction_in_r²SCAN_eV": 0.08, "to_add_for_a_free_energy_eV": {"against": "1 bar of N₂ and 0.2 bar of O₂", "100 °C": -0.08}}, {"charge": "0", "starting_structures": "7, of which 1 shared their charge with a band, or had no bond to hold it", "its_anions": [{"atom": "N", "its_metals_(and_how_many_O_each_has)": "Zn at 1.84 Å (2 O), Ga at 1.93 Å (3 O), In at 2.18 Å (5 O)", "Bader_charge_e": -1.14, "spin": 0.74}], "atoms_with_at_least_0.1_of_the_hole's_spin": [{"atom": "N", "its_metals_(and_how_many_O_each_has)": "Zn at 1.84 Å (2 O), Ga at 1.93 Å (3 O), In at 2.18 Å (5 O)", "Bader_charge_e": -1.14, "spin": 0.74, "is_the_defect's_own_atom": true}], "from_the_chosen_site_Å": 0.26, "film's_change": {"furthest_move": "O by 0.12 Å"}, "atoms_within_3.5_Å_xyz": "N 0.00 0.00 0.00; Zn -0.98 -1.45 -0.56; Ga 0.34 0.29 1.88; In 1.10 1.72 -0.77; O 0.91 2.03 1.61; In 2.35 -1.55 0.27; O 1.74 -0.89 2.12; O 2.92 0.46 -0.42; O -1.45 -2.53 1.17; O 0.42 1.44 -2.90; O -0.93 -0.02 3.16; O 2.29 -1.66 -1.82; O -0.36 3.36 -0.74", "formation_energy_eV": {"r²SCAN": 4.61, "HSE06": 4.7, "DD-PBE0": 4.71, "HISS": 4.77, "HSE06, relaxed": 4.69}}, {"charge": "−1", "starting_structures": "25", "it_is": "a nitride ion", "its_anions": [{"atom": "N", "its_metals_(and_how_many_O_each_has)": "Zn at 1.81 Å (2 O), Ga at 1.89 Å (3 O), In at 2.12 Å (5 O), In at 2.30 Å (5 O)", "Bader_charge_e": -1.54}], "from_the_chosen_site_Å": 0.08, "film's_change": {"furthest_move": "Zn by 0.55 Å", "move_over_0.5_Å": "1 Zn", "bonds_broken": "1 Zn–O", "bonds_made": "1 Zn–O"}, "atoms_within_3.5_Å_xyz": "N 0.00 0.00 0.00; Zn -1.24 -1.17 -0.60; Ga 0.15 0.43 1.84; In 0.83 1.78 -0.80; In 1.91 -1.27 0.21; O 0.63 2.22 1.60; O 1.65 -0.63 2.20; O 2.75 0.67 -0.49; O -1.71 -2.37 1.16; O 2.11 -1.47 -1.89; O -1.15 0.16 3.13; O 0.15 1.60 -2.94; O 0.95 -3.23 0.38", "its_own_atoms'_wavenumbers_cm⁻¹": [798, 588, 379], "highest_filled_Kohn–Sham_level,_where_it's_over_the_valence_edge_and_lies_at_the_defect,_from_the_conduction_edge_eV": {"HSE06": -1.96, "DD-PBE0": -3.01, "HISS": -2.72, "HSE06, relaxed": -2.03}, "formation_energy_eV": {"r²SCAN": 3.72, "HSE06": 3.49, "DD-PBE0": 3.07, "HISS": 3.32, "HSE06, relaxed": 3.45}, "of_which_the_images'_correction_in_r²SCAN_eV": 0.13, "to_add_for_a_free_energy_eV": {"against": "1 bar of N₂ and 0.2 bar of O₂", "100 °C": -0.04}}], "between_the_charges'_forms_in_r²SCAN_Å": {"+1 and 0": 1.7, "+1 and −1": 1.7, "0 and −1": 0.3}, "levels_from_the_conduction_edge_eV": {"(+1/−1)": {"r²SCAN": -1.23, "HSE06": -1.49, "DD-PBE0": -2.01, "HISS": -2.07, "HSE06, relaxed": -1.52}, "(+1/0)": {"r²SCAN": -1.57, "HSE06": -1.77, "DD-PBE0": -2.38, "HISS": -2.68, "HSE06, relaxed": -1.8}, "(0/−1)": {"r²SCAN": -0.89, "HSE06": -1.2, "DD-PBE0": -1.63, "HISS": -1.46, "HSE06, relaxed": -1.24}}, "those_levels_over_the_valence_edge_eV": {"(+1/−1)": {"r²SCAN": 0.02, "HSE06": 0.92, "DD-PBE0": 1.51, "HISS": 1.23, "HSE06, relaxed": 0.97}, "(+1/0)": {"r²SCAN": -0.32, "HSE06": 0.63, "DD-PBE0": 1.13, "HISS": 0.62, "HSE06, relaxed": 0.69}, "(0/−1)": {"r²SCAN": 0.36, "HSE06": 1.2, "DD-PBE0": 1.88, "HISS": 1.85, "HSE06, relaxed": 1.25}}, "correlation_energy_U,_the_second_electron's_level_less_the_first's_eV": {"r²SCAN": 0.68, "HSE06": 0.57, "DD-PBE0": 0.75, "HISS": 1.23, "HSE06, relaxed": 0.56}, "stablest_of_these_charges_at_the_conduction_edge,_before_any_hop": {"r²SCAN": "−1", "HSE06": "−1", "DD-PBE0": "−1", "HISS": "−1", "HSE06, relaxed": "−1"}, "those_methods_agree_on_it": true, "formation_energy_of_this_site's_bare_vacancy,_before_any_settling_elsewhere,_by_charge_eV": {"+2": {"r²SCAN": 3.97, "HSE06": 4.22, "DD-PBE0": 5.2, "HISS": 5.26, "HSE06, relaxed": 4.28}, "0": {"r²SCAN": 3.98, "HSE06": 3.82, "DD-PBE0": 3.9, "HISS": 4.24, "HSE06, relaxed": 3.82}}, "energy_of_filling_it_from_½N₂,_with_electrons_at_the_conduction_edge_eV": {"from charge 0 to −1": {"r²SCAN": -0.26, "HSE06": -0.32, "DD-PBE0": -0.83, "HISS": -0.92, "HSE06, relaxed": -0.36}, "from charge +2 to −1": {"r²SCAN": -0.25, "HSE06": -0.73, "DD-PBE0": -2.12, "HISS": -1.94, "HSE06, relaxed": -0.83}}, "notes": ["In r²SCAN the level (+1/0) is under the valence edge, so that charge's holes would rather be in the band."], "note_on_the_runs": "A run of rough relaxations has up to four, with the time of all and the steps of the longest.", "run_times": ["rough r²SCAN relaxations of a search, in our DFT code, 32 runs (168 atoms): 102 to 1,085 s each on 4 vCPUs (AMD EPYC, Intel Xeon).", "relaxations with a learned potential, and not DFT, 2 runs (168 atoms): 4 to 7 s each on one shared H100.", "r²SCAN relaxation and single point, in our DFT code, 4 runs (168 atoms): 222 to 602 s each on 8 vCPUs (AMD EPYC, Intel Xeon).", "single points in HSE06, DD-PBE0, HISS, with the search for lower states, in our DFT code, 3 runs (168 atoms): 43 to 106 s each on one H100.", "HSE06 relaxation and single point, in our DFT code, 3 runs (168 atoms): 31 to 46 s each on one H100.", "r²SCAN force constants by finite differences, in our DFT code, 3 runs (168 atoms): 291 to 589 s each on 8 vCPUs (AMD EPYC, Intel Xeon).", "the molecule N₂ in each method, with its modes, in our DFT code (2 atoms): 175 s on 8 vCPUs (AMD EPYC).", "the molecule O₂ in each method, in our DFT code (2 atoms): 229 s on 8 vCPUs (AMD EPYC).", "rough r²SCAN relaxations of a search, in our DFT code (168 atoms): 52 s on 8 vCPUs (Intel Xeon).", "single points in HSE06, DD-PBE0, HISS, with the search for lower states, in our DFT code (168 atoms): 53 s on one H200.", "HSE06 relaxation and single point, in our DFT code (168 atoms): 19 s on one H200.", "single points in r²SCAN, HSE06, DD-PBE0, HISS, with the search for lower states, in our DFT code (168 atoms): 119 s on one H200.", "single points in HSE06, with the search for lower states, in our DFT code (168 atoms): 36 s on one H200."]}